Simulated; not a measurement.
{"formula": "PdZn2In", "space_group": "Cmcm", "property": "optical response and colour of a metal", "method": {"name": "r²SCAN", "program": "dft", "known_error": "In our tests on 21 metals, its reflectance near 633 nm missed the measured one by 4 percentage points in the median, but by 19 to 28 in copper, TiN and AuAl₂, and in an earlier test by 38 in VN."}, "notes": ["The spectrum is that of independent particles, without local fields or spin–orbit coupling. The free electrons' damping isn't calculated, but taken as 0.1 eV. The transitions between bands are smeared by 0.1 eV, and their lifetimes, which would smooth peaks and dips, are left out.", "A reflectance is a flat surface's at normal incidence, and the colour is that of its mirror reflection in daylight. They and ε are means over polarisations. The film is free-standing and has that mean ε, and the sunlight is AM1.5G. The sphere is far smaller than the wavelength, and a value for a range is a mean over photon energy. The dip is the lowest clear local minimum from 390 to 750 nm, and its place is only rough.", "The lowest plasmon is taken as the first energy at which ε₁ rises through zero with an ε₂ under 2, or under 5 if that zero is sharp. The strongest peak of energy loss can lie far higher. Over 8 eV ε₁ often grazes zero, so the plasmon can be many eV wide, and another zero could have counted. Its energy hasn't been tested against measurement."], "values": {"unscreened_plasma_energy_of_free_electrons_eV": 7.02, "least_unscreened_plasma_energy_over_polarisations_eV": 6.09, "polarisation_of_plasmon_and_onset": "along c", "lowest_plasmon_eV": 12.15, "interband_onset_eV": null, "reflectance_percent": {"450 nm": 61, "550 nm": 66, "633 nm": 66, "650 nm": 68}, "permittivity_at_633_nm": {"ε1": -9.6, "ε2": 17}, "dip_in_reflectance": {"wavelength_nm": 600, "reflectance_percent": 62}, "interband_ε2": {"0.5 eV": 93, "0.75 eV": 50, "1 eV": 34, "1.25 eV": 25, "1.5 eV": 20, "2 eV": 17, "3 eV": 13, "5 eV": 4.5}, "plasmonic_quality_−ε1/ε2_at_633_nm": 0.56, "colour_CIELAB": {"L*": 85, "a*": -2, "b*": 2, "C*": 3}, "sunlight_absorbed_by_an_opaque_piece_percent": 26, "daylight_through_a_10_nm_film_percent": 21, "width_of_hyperbolic_range_eV": 0.0, "absorption_of_a_small_sphere_in_water_um2_per_um3": {"400 to 700 nm": 15, "700 to 1350 nm": 3.2}, "mean_interband_ε2_from_800_to_2500_nm": 39}, "structure": {"cell": {"a": 3.371, "b": 9.67, "c": 8.35}, "sites": [["Pd", "4c", 0, 0.2399, 0.25], ["Zn", "8f", 0, 0.3598, 0.5356], ["In", "4c", 0, 0.9612, 0.25]], "relaxed_in": "r²SCAN", "starting_structure": "a calculated one from the Alexandria database"}, "ground_state": {"method": "r²SCAN", "program": "dft", "energy_above_hull_meV_per_atom": 105, "magnetic_order": "none"}, "notes_on_the_results": {"notes": ["The free electrons' plasma energy is 7.02 eV (7.0 along a, 6.1 along b and 7.9 along c). The plasmon is given for light polarised along c, where the crystal conducts best. With the transitions between bands, the lowest plasmon lies at 12.15 eV, where that polarisation's ε₁ rises through zero and ε₂, with the free electrons' part, is 0.93.", "For light polarised along c, the ε₂ of the transitions between bands is already over 1 at 0.3 eV, the lowest energy that is looked at, so no onset is given. A clear window, in which it stays under 1 just above the plasmon, is looked for only where the plasmon lies under 5 eV.", "At 633 nm, depending on the polarisation, it reflects 66% along a, 60% along b and 70% along c, a contrast of 10 points.", "The absorption of a small sphere of it in water has no strong, clear peak between 0.5 and 5 eV, but rises to 116 μm² per μm³ by 5 eV. The sphere's plasmon needs ε₁ near −3.5 and a small ε₂."]}, "run_times": {"this_property": ["r²SCAN single point with independent-particle optics (8 atoms, 450 k-points, 225-point k-mesh for the optics, 108 bands, k·p interpolation between the k-points): 75 s on 4 vCPUs (AMD EPYC)."]}}